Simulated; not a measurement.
{"series": "Bi adatoms at steps of Cu", "what_changes": "the step", "about": "These values are gathered from the members' own records, and the series may have further members that aren't given here. A pair of members is compared in the methods that have both. The methods disagree on it if two put it in opposite orders, each by more than any stated margin, and it's otherwise too close to tell if one is within that margin. Signs are counted likewise. A percentage is null where the mean size is within the margin. Agreement between methods doesn't show that they're right.", "quantities": [{"quantity": "barrier for hopping along the step's foot, in eV", "methods_and_checks": ["Plane-wave PAW in the DFT code. Sites and paths were searched on a learned potential that was corrected to each member's first method, and were converged in every semilocal one, while any hybrid's values are single points. The steps lie only four to six rows apart, and wider terraces weren't tried. That, the slab's thinness and its k-mesh can each move a small value by a large part of itself. A barrier for hopping is the highest saddle on the lowest route that was found from the adatom's lowest site to a copy of it, less that site's energy. Against 5 measured barriers along steps, r²SCAN+rVV10's median error is 35% (0.27 eV), and against 10 measured Ehrlich–Schwoebel barriers it is 0.15 eV (120% of their mean size), with 0.68 eV the worst. PBEsol's are 39% and 136%, and RPBE's 30% and 98%. Always guessing the median measured value would err by 18% and 0.05 eV (44%), so both miss our marks. It was noticed afterwards that one measured descent probably counts from a trap at the step's brink. Counted so, r²SCAN+rVV10's median error falls to 0.10 eV (85%), which still misses. Real steps have kinks, at which descent can be easier."], "members": [{"member": "a B step (with a triangular microfacet) of Cu(111)", "r²SCAN+rVV10": 0.318, "PBEsol": 0.311, "RPBE": 0.285}, {"member": "a close-packed step of Cu(100)", "r²SCAN+rVV10": 0.242, "PBEsol": 0.238, "RPBE": 0.208}, {"member": "an A step (with a square microfacet) of Cu(111)", "r²SCAN+rVV10": 0.258, "PBEsol": 0.257, "RPBE": 0.241}], "agreement": {"margin": 0.02, "all methods": {"on_each_member's_sign": {"agree": 3, "disagree": 0}, "on_each_pair's_order": {"agree": 2, "disagree": 0, "too_close_to_tell": 1}}, "PBEsol against r²SCAN+rVV10": {"on_each_member's_sign": {"agree": 3, "disagree": 0}, "on_each_pair's_order": {"agree": 2, "disagree": 0, "too_close_to_tell": 1}, "mean_difference": -0.004, "mean_absolute_difference_as_percent_of_the_mean_size": 1.5, "mean_absolute_difference_in_changes_between_members_as_percent_of_their_mean_size": 7.9}, "RPBE against r²SCAN+rVV10": {"on_each_member's_sign": {"agree": 3, "disagree": 0}, "on_each_pair's_order": {"agree": 2, "disagree": 0, "too_close_to_tell": 1}, "mean_difference": -0.028, "mean_absolute_difference_as_percent_of_the_mean_size": 10.3, "mean_absolute_difference_in_changes_between_members_as_percent_of_their_mean_size": 22.4}}}, {"quantity": "Ehrlich–Schwoebel barrier, by a hop, in eV", "methods_and_checks": ["Plane-wave PAW in the DFT code. Sites and paths were searched on a learned potential that was corrected to each member's first method, and were converged in every semilocal one, while any hybrid's values are single points. The steps lie only four to six rows apart, and wider terraces weren't tried. That, the slab's thinness and its k-mesh can each move a small value by a large part of itself. An Ehrlich–Schwoebel barrier is the descent's saddle less that of the terrace's hop. Against 5 measured barriers along steps, r²SCAN+rVV10's median error is 35% (0.27 eV), and against 10 measured Ehrlich–Schwoebel barriers it is 0.15 eV (120% of their mean size), with 0.68 eV the worst. PBEsol's are 39% and 136%, and RPBE's 30% and 98%. Always guessing the median measured value would err by 18% and 0.05 eV (44%), so both miss our marks. It was noticed afterwards that one measured descent probably counts from a trap at the step's brink. Counted so, r²SCAN+rVV10's median error falls to 0.10 eV (85%), which still misses. Real steps have kinks, at which descent can be easier."], "members": [{"member": "a B step (with a triangular microfacet) of Cu(111)", "r²SCAN+rVV10": 0.591, "PBEsol": 0.591, "RPBE": 0.49}, {"member": "a close-packed step of Cu(100)", "r²SCAN+rVV10": 0.488, "PBEsol": 0.482, "RPBE": 0.37}, {"member": "an A step (with a square microfacet) of Cu(111)", "r²SCAN+rVV10": 0.504, "PBEsol": 0.505, "RPBE": 0.411}], "agreement": {"margin": 0.02, "all methods": {"on_each_member's_sign": {"agree": 3, "disagree": 0}, "on_each_pair's_order": {"agree": 2, "disagree": 0, "too_close_to_tell": 1}}, "PBEsol against r²SCAN+rVV10": {"on_each_member's_sign": {"agree": 3, "disagree": 0}, "on_each_pair's_order": {"agree": 2, "disagree": 0, "too_close_to_tell": 1}, "mean_difference": -0.00167, "mean_absolute_difference_as_percent_of_the_mean_size": 0.4, "mean_absolute_difference_in_changes_between_members_as_percent_of_their_mean_size": 6.8}, "RPBE against r²SCAN+rVV10": {"on_each_member's_sign": {"agree": 3, "disagree": 0}, "on_each_pair's_order": {"agree": 2, "disagree": 0, "too_close_to_tell": 1}, "mean_difference": -0.104, "mean_absolute_difference_as_percent_of_the_mean_size": 19.7, "mean_absolute_difference_in_changes_between_members_as_percent_of_their_mean_size": 24.3}}}, {"quantity": "Ehrlich–Schwoebel barrier, by exchange, in eV", "methods_and_checks": ["Plane-wave PAW in the DFT code. Sites and paths were searched on a learned potential that was corrected to each member's first method, and were converged in every semilocal one, while any hybrid's values are single points. The steps lie only four to six rows apart, and wider terraces weren't tried. That, the slab's thinness and its k-mesh can each move a small value by a large part of itself. An Ehrlich–Schwoebel barrier is the descent's saddle less that of the terrace's hop. Against 5 measured barriers along steps, r²SCAN+rVV10's median error is 35% (0.27 eV), and against 10 measured Ehrlich–Schwoebel barriers it is 0.15 eV (120% of their mean size), with 0.68 eV the worst. PBEsol's are 39% and 136%, and RPBE's 30% and 98%. Always guessing the median measured value would err by 18% and 0.05 eV (44%), so both miss our marks. It was noticed afterwards that one measured descent probably counts from a trap at the step's brink. Counted so, r²SCAN+rVV10's median error falls to 0.10 eV (85%), which still misses. Real steps have kinks, at which descent can be easier."], "members": [{"member": "a B step (with a triangular microfacet) of Cu(111)", "r²SCAN+rVV10": 0.004, "PBEsol": 0.0, "RPBE": -0.024}, {"member": "a close-packed step of Cu(100)", "r²SCAN+rVV10": 0.009, "PBEsol": 0.007, "RPBE": -0.05}, {"member": "an A step (with a square microfacet) of Cu(111)", "r²SCAN+rVV10": 0.112, "PBEsol": 0.115, "RPBE": 0.045}], "agreement": {"margin": 0.02, "all methods": {"on_each_member's_sign": {"agree": 1, "disagree": 0, "too_close_to_tell": 2}, "on_each_pair's_order": {"agree": 2, "disagree": 0, "too_close_to_tell": 1}}, "PBEsol against r²SCAN+rVV10": {"on_each_member's_sign": {"agree": 1, "disagree": 0, "too_close_to_tell": 2}, "on_each_pair's_order": {"agree": 2, "disagree": 0, "too_close_to_tell": 1}, "mean_difference": -0.001, "mean_absolute_difference_as_percent_of_the_mean_size": 7.2, "mean_absolute_difference_in_changes_between_members_as_percent_of_their_mean_size": 6.5}, "RPBE against r²SCAN+rVV10": {"on_each_member's_sign": {"agree": 1, "disagree": 0, "too_close_to_tell": 2}, "on_each_pair's_order": {"agree": 2, "disagree": 0, "too_close_to_tell": 1}, "mean_difference": -0.0513, "mean_absolute_difference_as_percent_of_the_mean_size": 123.2, "mean_absolute_difference_in_changes_between_members_as_percent_of_their_mean_size": 36.1}}}, {"quantity": "energy at the step's foot, from the terrace, in eV", "methods_and_checks": ["Plane-wave PAW in the DFT code. Sites and paths were searched on a learned potential that was corrected to each member's first method, and were converged in every semilocal one, while any hybrid's values are single points. The steps lie only four to six rows apart, and wider terraces weren't tried. That, the slab's thinness and its k-mesh can each move a small value by a large part of itself. It is negative where the step's foot binds the adatom more strongly than the terrace does. It wasn't checked against measurements."], "members": [{"member": "a B step (with a triangular microfacet) of Cu(111)", "r²SCAN+rVV10": -0.689, "PBEsol": -0.687, "RPBE": -0.526}, {"member": "a close-packed step of Cu(100)", "r²SCAN+rVV10": -0.369, "PBEsol": -0.37, "RPBE": -0.251}, {"member": "an A step (with a square microfacet) of Cu(111)", "r²SCAN+rVV10": -0.861, "PBEsol": -0.866, "RPBE": -0.693}], "agreement": {"margin": 0.02, "all methods": {"on_each_member's_sign": {"agree": 3, "disagree": 0}, "on_each_pair's_order": {"agree": 3, "disagree": 0}}, "PBEsol against r²SCAN+rVV10": {"on_each_member's_sign": {"agree": 3, "disagree": 0}, "on_each_pair's_order": {"agree": 3, "disagree": 0}, "mean_difference": -0.00133, "mean_absolute_difference_as_percent_of_the_mean_size": 0.4, "mean_absolute_difference_in_changes_between_members_as_percent_of_their_mean_size": 1.4}, "RPBE against r²SCAN+rVV10": {"on_each_member's_sign": {"agree": 3, "disagree": 0}, "on_each_pair's_order": {"agree": 3, "disagree": 0}, "mean_difference": 0.15, "mean_absolute_difference_as_percent_of_the_mean_size": 23.4, "mean_absolute_difference_in_changes_between_members_as_percent_of_their_mean_size": 10.2}}}, {"quantity": "adsorption energy at the step's foot, in eV", "methods_and_checks": ["Plane-wave PAW in the DFT code. Sites and paths were searched on a learned potential that was corrected to each member's first method, and were converged in every semilocal one, while any hybrid's values are single points. The steps lie only four to six rows apart, and wider terraces weren't tried. That, the slab's thinness and its k-mesh can each move a small value by a large part of itself. An adsorption energy is from the clean slab and the free atom, and is negative where the atom binds. Against 26 measured adsorption energies of metal atoms, nearly all on metals, r²SCAN+rVV10's median error is 26% (0.53 eV; always guessing the measured median gives 15%), and it binds too strongly in 21. That misses our mark of 10%."], "members": [{"member": "a B step (with a triangular microfacet) of Cu(111)", "r²SCAN+rVV10": -3.764, "PBEsol": -4.051, "RPBE": -2.966}, {"member": "a close-packed step of Cu(100)", "r²SCAN+rVV10": -3.806, "PBEsol": -4.086, "RPBE": -2.983}, {"member": "an A step (with a square microfacet) of Cu(111)", "r²SCAN+rVV10": -3.895, "PBEsol": -4.175, "RPBE": -3.073}], "agreement": {"margin": 0.02, "all methods": {"on_each_member's_sign": {"agree": 3, "disagree": 0}, "on_each_pair's_order": {"agree": 2, "disagree": 0, "too_close_to_tell": 1}}, "PBEsol against r²SCAN+rVV10": {"on_each_member's_sign": {"agree": 3, "disagree": 0}, "on_each_pair's_order": {"agree": 3, "disagree": 0}, "mean_difference": -0.282, "mean_absolute_difference_as_percent_of_the_mean_size": 7.4, "mean_absolute_difference_in_changes_between_members_as_percent_of_their_mean_size": 5.3}, "RPBE against r²SCAN+rVV10": {"on_each_member's_sign": {"agree": 3, "disagree": 0}, "on_each_pair's_order": {"agree": 2, "disagree": 0, "too_close_to_tell": 1}, "mean_difference": 0.814, "mean_absolute_difference_as_percent_of_the_mean_size": 21.3, "mean_absolute_difference_in_changes_between_members_as_percent_of_their_mean_size": 19.1}}}]}